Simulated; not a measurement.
{"material": "amorphous Si₉₀B₁₀ oxide", "nominal_atomic_percent": {"B": 3.39, "O": 66.1, "Si": 30.51}, "how_its_cells_were_made": "The learned potential PET-MAD-S 1.6 cooled 6 melts of about 100 atoms (starting temperature 4300 to 4500 K) at 120 K/ps, with its pressure corrected to DFT's, to 45% of their starting temperature, and then to 300 K in a few ps. VASP, in r²SCAN+rVV10 without spin, then relaxed each glass's atoms and volume at 0 K. Springs kept the hot anions from pairing. So fast a quench leaves more disorder than a real glass has, and the composition may really crystallise or unmix.", "cell": "Number 3 of 6. One cell's values scatter about the glass's.", "atoms_in_the_cell": {"B": 4, "O": 66, "Si": 30}, "structure": {"method": "A learned potential's quench, last relaxed in r²SCAN+rVV10 by our DFT code.", "cubic_cell_side_angstrom": 11.359, "positions_angstrom": {"B": [[3.87, 2.53, 5.44], [2.91, 5.73, 1.29], [7.95, 6.63, 6.54], [5.43, 8.13, 9.79]], "O": [[1.96, 9.05, 0.08], [7.9, 1.86, 10.11], [10.17, 0.65, 10.66], [3.99, 10.13, 1.24], [2.92, 4.63, 2.12], [1.53, 2.95, 9.22], [0.41, 8.9, 2.36], [6.19, 4.91, 8.94], [4.55, 0.1, 7.66], [6.36, 11.17, 9.42], [8.45, 6.04, 9.57], [0.54, 9.59, 4.92], [9.61, 9.12, 3.93], [9.71, 9.87, 9.09], [2.03, 0.28, 0.32], [3.64, 4.53, 9.55], [2.81, 2.78, 0.12], [7.13, 9.34, 4.54], [5.64, 5.7, 2.64], [6.26, 8.66, 10.75], [3.48, 3.49, 4.56], [5.28, 4.64, 0.15], [8.53, 0.48, 7.91], [8.89, 9.61, 6.51], [10.83, 9.73, 0.13], [7.11, 8.99, 1.88], [8.19, 5.3, 6.96], [10.78, 2.54, 4.04], [1.09, 8.79, 7.36], [0.2, 5.05, 10.07], [1.12, 1.96, 2.09], [1.36, 6.1, 6.67], [3.97, 1.21, 5.05], [2.29, 5.69, 0.09], [3.06, 10.58, 3.7], [7.13, 7.18, 7.53], [7.06, 6.32, 0.5], [4.16, 2.77, 6.75], [10.2, 2.95, 9.59], [8.45, 7.25, 5.45], [8.25, 10.4, 11.3], [10.65, 6.74, 7.56], [3.51, 6.09, 4.16], [9.46, 5.34, 0.46], [0.22, 7.21, 0.27], [2.27, 10.85, 6.31], [11.01, 10.97, 7.06], [1.47, 7.11, 9.25], [1.16, 4.57, 3.93], [4.01, 2.02, 9.26], [9.99, 4.54, 2.77], [3.54, 6.89, 1.67], [9.49, 2.72, 0.79], [3.71, 1.23, 2.1], [8.78, 7.97, 11.36], [7.5, 4.09, 1.75], [5.09, 8.19, 3.41], [11.23, 4.08, 7.57], [5.6, 10.81, 3.09], [10.95, 11.33, 3.14], [6.35, 1.98, 7.97], [1.45, 1.15, 4.57], [4.89, 6.88, 9.94], [3.74, 10.57, 10.03], [10.49, 5.02, 5.3], [5.1, 8.91, 8.71]], "Si": [[0.36, 1.38, 3.41], [9.42, 2.06, 10.66], [6.25, 9.32, 3.2], [8.5, 6.41, 11.13], [4.11, 11.07, 2.55], [0.52, 8.72, 0.75], [4.75, 1.72, 7.85], [2.98, 3.08, 9.9], [4.47, 6.77, 3.02], [1.07, 6.29, 10.59], [7.53, 9.0, 0.32], [2.41, 1.62, 1.16], [7.31, 1.02, 8.85], [2.76, 4.68, 3.76], [7.43, 5.76, 8.36], [0.85, 10.07, 6.43], [10.96, 4.16, 4.01], [2.71, 0.22, 4.94], [9.52, 10.58, 7.64], [2.93, 10.33, 0.03], [9.73, 10.46, 10.61], [9.12, 4.14, 1.48], [0.13, 3.75, 9.12], [0.86, 7.26, 7.76], [8.55, 8.85, 5.12], [6.34, 5.13, 1.3], [4.94, 10.52, 8.94], [11.19, 5.42, 6.69], [5.0, 5.27, 10.01], [11.06, 9.74, 3.55]]}}, "density": {"method": "The volume that VASP's r²SCAN+rVV10 gave after the learned potential's quench.", "known_error": "It was 4% from the measured density (root mean square) in 45 oxide glasses and dense films.", "g_per_cm3": 2.2}, "thermal_conductivity": {"method": "Calculated by the harmonic theory of Allen and Feldman, in r²SCAN+rVV10 without spin, by our plane-wave PAW DFT code. That relaxed the cell's atoms again at its volume, to 0.003 eV/Å, and found its force constants by perturbation theory, at 500 eV and Γ. They were interpolated to 4×4×4 wavevectors, with the long-ranged forces of the Born charges. A mode's diffusivity sums its couplings to the others by the heat flux, and we gave that sum's delta function a Gaussian's standard deviation of 1.6 meV, which is four spacings of the lower half of the modes. The modes have Bose–Einstein statistics, and the structure is frozen at every temperature. Anharmonicity, the long free paths of sound waves, any electrons' heat and a film's interfaces are left out.", "known_error": "It usually reads low, and it failed its check on films. For about 55 bulk oxide glasses at room temperature, it gave a median 0.8 of the measured value, and 0.65 to 1.1 for eight in ten. About a quarter of those were measured as diffusivities, which we multiplied by our own heat capacities. For 19 oxide and nitride films the median was 0.8 too, but that range was 0.5 to 1.6, and it predicted the changes between one laboratory's films no better than assuming none. In–Zn and In–Ga–Zn oxides read 0.45 to 0.75, and no oxide of Hf or Zr could be checked. Other temperatures are nearly unchecked, and the cold values can be much lower still, as Si₃N₄'s was at 100 K.", "at_300_k_w_per_m_k": 0.839, "along_x_y_and_z_at_300_k_w_per_m_k": [0.75, 0.802, 0.965], "by_temperature_w_per_m_k": {"100 K": 0.419, "150 K": 0.579, "200 K": 0.692, "250 K": 0.775, "300 K": 0.839, "400 K": 0.928, "500 K": 0.985, "600 K": 1.02}}, "dielectric_response": {"method": "Perturbation theory in r²SCAN+rVV10 by our DFT code, on a shifted 2×2×2 mesh, with the ions' part from the harmonic modes at Γ. One soft mode can dominate that part in a cell.", "known_error": "These weren't themselves checked against measurements. In 356 oxide cells both constants were a median 2% above those of a method in VASP, whose static constant erred by about 25% against measured oxides. That one was 1.6 to 1.8 times too high for five of nine films with much La or Zr, and only 0.4 to 0.6 of the four highest measured constants, those of Nb₂O₅, SrTa₂O₆, LaLuO₃ and a bismuth borate.", "electronic_dielectric_constant": 2.14, "static_dielectric_constant": 3.71, "mean_born_charges_e": {"B": 2.15, "O": -1.57, "Si": 3.18}}, "run_times": ["r²SCAN+rVV10 relaxation, perturbation theory with a field and Allen–Feldman sums in our DFT code (100 atoms): 399 s on 16 vCPUs (AMD EPYC)."]}